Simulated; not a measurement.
{"material": "a (001) superlattice of anatase TiO₂ and GeO₂, with 1 and 1 planes of cations in turn, stress-free", "wanted": "its permittivity, soft modes and gap, as a capacitor's dielectric", "series": ["a (001) superlattice of anatase TiO₂ and another oxide, with 1 and 1 planes of cations in turn, stress-free: that oxide changes", "a (hkl) superlattice of anatase TiO₂ and GeO₂, with 1 and 1 planes of cations in turn, stress-free: the layers' plane changes", "a (001) superlattice of anatase TiO₂ and GeO₂, stress-free: the number of planes of each changes"], "method": "Plane-wave PAW DFT in VASP 6.6.1 (a patched build, r10), at 0 K and without spin, in a neutral periodic cell, Ti₂Ge₂O₈. It has a cutoff of 600 eV, mostly the GW potentials, a correction for Pulay stress, and 16 k-points, moved a quarter of a step off Γ. The learned potential PET-MAD searched for distortions from 34 shaken starts, and PBEsol relaxed its lowest minimum. Each functional relaxed the atoms and the lattice itself, and went on downhill wherever a vibration at Γ was unstable, alone or with a strain, whose stiffness was taken from the learned potential. So only distortions with this cell's period were tried. Force constants are by central differences: along all 33 directions in PBEsol, and along the soft and polar ones (8 in r²SCAN+rVV10 and 8 in the LDA) in the others, with PBEsol's between the rest. Optical permittivities and Born charges are by perturbation theory, which VASP doesn't have for meta-GGAs. So each permittivity that is labelled r²SCAN+rVV10 has that functional's structure and forces, but PBEsol's optical part and Born charges on that structure. For fields of 1 MV/cm, the atoms are relaxed at fixed strain under the field's forces on their zero-field Born charges, with the symmetry that the field leaves. Gaps are on a finer mesh through Γ. A hybrid's is for the r²SCAN+rVV10 structure, as PBEsol's gap there plus the hybrid's change from it on a coarse mesh. The dielectric-dependent hybrid is PBE0 with its share of exact exchange set to 1 over PBEsol's mean optical permittivity there. In r²SCAN+rVV10 the force on an atom of Ge has a numerical ripple as it crosses the real-space grid. That was measured by sliding the whole crystal rigidly, at one k-point, and taken off the force constants, though some of it remains in the structure and in the values in a field. ", "definitions": "Permittivities are relative and at fixed strain, for one domain with classical ions at 0 K, and have no part from moving walls, hopping defects or carriers. a, b and c are the conventional axes of the ideal anatase structure, as this cell deforms them. Where it shears them, values along a, b and c are along the three perpendicular directions that lie nearest to them. A mean is a third of the trace. A numerical range is for every force constant being 0.1 eV/Å² stiffer or softer, and a permittivity is given as over a value where a direction that carries a dipole is too flat to resolve. The permittivity between two fields is the change in electric displacement over the change in field, each applied to the relaxed cell. An axis's soft mode is the lowest transverse vibration that gives at least a tenth of the ions' permittivity along it, or else the one that gives most. Where several give about a tenth, a slight change in the forces can change which that is. A negative frequency is an imaginary one. A polar distortion is one that allows a polarisation which the ions on their ideal sites wouldn't, and may be only a dopant's off-centring. Shifts are from the nearest ideal sites, less the anions' mean shift. Their polarisation has no part from the electrons, and includes that of the atoms that move around a dopant or vacancy, which isn't ferroelectricity. Space groups hold within 0.012 Å, and coordinations are Hoppe's effective ones. A cell's framework is the bonds of the cations on Ti's sites, up to 1.3 times each one's mean length. The cell counts as its phase while it keeps most of the ideal framework's bonds, gains few others, and keeps roughly its shape, so it may be tilted, distorted, or rebuilt around a dopant.", "known_errors": ["Against measurements, where the first method is judged by marks that were set beforehand. In these checks alone, a cell with any polar distortion counts as having a 1/ε of 0, since none of the measured crystals is ferroelectric.", "1/ε of rutile, anatase, SnO₂ and GeO₂ at room temperature, in r²SCAN+rVV10, PBEsol and the LDA: 7 values are off by a mean 27%, 31% and 21%, or with signs −23%, −31% and −19% (mark 20%). That misses.", "1/ε of rutile, titanates and BaZrO₃ under 50 K, in r²SCAN+rVV10, PBEsol and the LDA: 6 values are off by a mean 32%, 49% and 31%, or with signs −27%, −49% and −2.7% (mark 20%). That misses.", "1/ε between undoped oxides or their axes, in r²SCAN+rVV10, PBEsol and the LDA: 20 changes are off by 23%, 24% and 26% of their mean size (mark 50%); the sign is right in 20, 20 and 20 of 20 (mark 80%). That passes. Scored again afterwards, with each polar cell's own permittivity: 20 changes are off by 24%, 26% and 26% of their mean size; the sign is right in 20, 19 and 20 of 20.", "SrTiO₃'s permittivity between ±1 MV/cm at room temperature, from a fit that is probably extrapolated, and which of two directions in rutile a field lowers more, in r²SCAN+rVV10, PBEsol and the LDA: 1 value is off by 39%, 54% and 17%, or with signs 39%, 54% and 17% (mark 30%); the sign is right in 1, 1 and 1 of 1 (mark 100%). That misses.", "Undoped oxides' soft modes at room temperature, in r²SCAN+rVV10, PBEsol and the LDA: 11 values are off by a mean 17%, 27% and 15%, or with signs −14%, −27% and −9% (mark 15%). That misses.", "Undoped oxides' lattice constants at room temperature, in r²SCAN+rVV10, PBEsol and the LDA: 12 values are off by a mean 0.2%, 0.3% and 1.2%, or with signs −0.2%, −0.3% and −1.2% (mark 0.5%). That passes.", "Undoped oxides' optical permittivity, which for the first method is PBEsol's on its structure, in r²SCAN+rVV10, PBEsol and the LDA: 7 values are off by a mean 15%, 16% and 15%, or with signs 15%, 16% and 15% (mark 10%). That misses.", "Undoped oxides' gaps, mostly optical ones, in HSE06, the dielectric-dependent hybrid, r²SCAN+rVV10, PBEsol and the LDA: 18 values are off by a mean 8%, 6%, 29%, 42% and 40%, or with signs −2.6%, 3.0%, −29%, −42% and −40% (mark 10%); 11 changes are off by 38%, 20%, 38%, 48% and 43% of their mean size (mark 50%); the sign is right in 10, 11, 10, 9 and 10 of 11 (mark 80%). That passes.", "No superlattice has a check against measurements.", "A ferroelectric cell's permittivity is that of one frozen domain. So a dopant or strain that makes it more polar can lower it here, and yet raise it at room temperature, by bringing the Curie point nearer. No such permittivity has a check against measurements.", "A finer k-mesh moved a soft mode's force constant by up to 0.1 eV/Å² in rutile, anatase and SrTiO₃, which is about 3% of a permittivity of 100, and 30% of one of 1,000. Equivalent axes can differ by as much. Four cases were repeated whole on finer meshes, which moved their gaps by under 1%.", "In the first 63 repeats in Quantum ESPRESSO, with other potentials, PBEsol's 1/ε differed by a median 3%. Soft crystals differed more: KTaO₃'s permittivity was about 330 here and 2,500 there, and BaO's 109 and 75.", "The learned potential slightly favours polar forms. Of the first 135 cells that were searched again from another seed, two ended lower, by 1 and 4 meV per formula unit. "], "static_permittivity_normal_to_the_layers": {"r²SCAN+rVV10": 12.9, "PBEsol": 13.1, "LDA": 12.7}, "static_permittivity_along_a_b_c": {"r²SCAN+rVV10": [18.7, 18.7, 12.9], "PBEsol": [19.4, 19.4, 13.1], "LDA": [17.9, 17.9, 12.7]}, "mean_static_permittivity": {"r²SCAN+rVV10": 16.8, "PBEsol": 17.3, "LDA": 16.2}, "optical_permittivity_along_a_b_c": {"PBEsol on the r²SCAN+rVV10 structure": [5.29, 5.29, 5.36], "PBEsol": [5.3, 5.3, 5.37], "LDA": [5.26, 5.26, 5.31]}, "normal to the layers": {"static_permittivity's_numerical_range": {"r²SCAN+rVV10": [12.9, 13.0], "PBEsol": [13.1, 13.2], "LDA": [12.7, 12.8]}, "permittivity_between_fields_of_±1_MV_per_cm": {"r²SCAN+rVV10": 12.9, "PBEsol": 13.1, "LDA": 12.7}, "polarisation_gained_in_each_field_uC_per_cm2": {"r²SCAN+rVV10": [1.05, 1.05], "PBEsol": [1.08, 1.08], "LDA": [1.04, 1.04]}, "energy_stored_in_each_field_J_per_cm3": {"r²SCAN+rVV10": [0.53, 0.53], "PBEsol": [0.54, 0.54], "LDA": [0.52, 0.52]}}, "soft_mode_along_a_b_c_per_cm": {"r²SCAN+rVV10": [319, 319, 465], "PBEsol": [307, 307, 387], "LDA": [315, 315, 397]}, "its_share_of_the_ions'_permittivity": {"r²SCAN+rVV10": [0.53, 0.53, 0.95], "PBEsol": [0.53, 0.53, 0.11], "LDA": [0.5, 0.5, 0.11]}, "the_cell's_lowest_and_highest_optical_vibration_per_cm": {"PBEsol": [127, 808]}, "gap_eV": {"r²SCAN+rVV10": 2.83, "PBEsol": 2.51, "LDA": 2.51, "HSE06": 4.06, "dielectric-dependent hybrid": 4.21}, "dielectric-dependent_hybrid's_share_of_exact_exchange": 0.188, "space_group": {"r²SCAN+rVV10": "I-4m2", "PBEsol": "I-4m2", "LDA": "I-4m2"}, "a_b_c_A": {"r²SCAN+rVV10": [3.699, 3.699, 9.587], "PBEsol": [3.7, 3.7, 9.674], "LDA": [3.667, 3.667, 9.61]}, "angles_deg": {"r²SCAN+rVV10": [90.0, 90.0, 90.0], "PBEsol": [90.0, 90.0, 90.0], "LDA": [90.0, 90.0, 90.0]}, "volume_per_formula_unit_A3": {"r²SCAN+rVV10": 32.79, "PBEsol": 33.1, "LDA": 32.3}, "mean_polar_shift_of_Ti_along_a_b_c_A": {"r²SCAN+rVV10": [0.0, 0.0, 0.0], "PBEsol": [0.0, 0.0, 0.0], "LDA": [0.0, 0.0, 0.0]}, "what_explains_them_in_r²SCAN+rVV10": {"by_element": {"Ge": {"mean_bond_A": 1.889, "shortest_bond_A": 1.887, "coordination": 6.0, "largest_shift_A": 0.0, "mean_PBEsol_born_charge_along_a_b_c_e": [4.19, 4.19, 4.4]}, "Ti": {"mean_bond_A": 1.942, "shortest_bond_A": 1.918, "coordination": 5.9, "largest_shift_A": 0.0, "mean_PBEsol_born_charge_along_a_b_c_e": [5.92, 5.92, 4.96]}, "O": {"largest_shift_A": 0.11, "mean_PBEsol_born_charge_along_a_b_c_e": [-2.53, -2.53, -2.34]}}, "framework's_bonds": {"ideal": 24, "lost": 0, "new": 0}, "valence_edge": {"over_the_mean_potential_at_the_oxygen_cores_eV": 122.49, "elements'_shares": {"O": 0.93, "Ti": 0.05}}, "conduction_edge": {"over_the_mean_potential_at_the_oxygen_cores_eV": 125.32, "elements'_shares": {"Ti": 0.98}}}, "changes": {"from": "anatase TiO₂, stress-free", "1000 over the mean static permittivity": {"r²SCAN+rVV10": 38.5, "PBEsol": 38.4, "LDA": 39.5, "methods_agree_on_the_sign": "yes"}, "the gap, in eV": {"r²SCAN+rVV10": 0.28, "PBEsol": 0.37, "LDA": 0.4, "HSE06": 0.37, "dielectric-dependent hybrid": 0.71, "methods_agree_on_the_sign": "yes"}}, "r²SCAN+rVV10_structure": {"cell_A": [[3.699, 3.699, 0.0], [3.699, -3.699, 0.0], [-1.849, -1.849, -4.794]], "fractional_positions": {"Ge": "0.0000 0.7500 0.5000; 0.5000 0.2500 0.5000", "Ti": "0.0000 0.0000 0.0000; 0.5000 0.5000 0.0000", "O": "0.2909 0.5000 0.5818; 0.1968 0.7500 0.8937; 0.7909 0.0000 0.5818; 0.3032 0.2500 0.1063; 0.6968 0.2500 0.8937; 0.2091 0.0000 0.4182; 0.8032 0.7500 0.1063; 0.7091 0.5000 0.4182"}}, "run_times": ["a search with the learned potential PET-MAD, 3 runs (12 to 24 atoms): 31 to 60 s each on 16 vCPUs (AMD EPYC, Intel Xeon).", "PBEsol relaxation in VASP, 6 runs (12 to 24 atoms): 53 to 215 s each on 16 vCPUs (AMD EPYC, Intel Xeon).", "PBEsol forces on displaced atoms in VASP, 3 runs (12 to 24 atoms): 275 to 584 s each on 16 vCPUs (AMD EPYC, Intel Xeon).", "r²SCAN+rVV10 relaxation in VASP, 5 runs (12 to 24 atoms): 416 to 1,412 s each on 16 vCPUs (AMD EPYC, Intel Xeon).", "PBEsol permittivity and Born charges by perturbation theory in VASP, 4 runs (12 to 24 atoms): 227 to 937 s each on 16 vCPUs (AMD EPYC).", "r²SCAN+rVV10 forces on displaced atoms in VASP, 5 runs (12 to 24 atoms): 253 to 924 s each on 16 vCPUs (AMD EPYC).", "r²SCAN+rVV10 forces on a crystal that slides across the grid in VASP, 3 runs (12 to 24 atoms): 154 to 273 s each on 16 vCPUs (AMD EPYC, Intel Xeon).", "r²SCAN+rVV10 relaxation under constant forces in VASP (12 atoms): 252 s on 16 vCPUs (AMD EPYC).", "r²SCAN+rVV10 levels on a fine mesh in VASP (12 atoms): 128 s on 16 vCPUs (AMD EPYC).", "PBEsol relaxation under constant forces in VASP (12 atoms): 60 s on 16 vCPUs (AMD EPYC).", "PBEsol levels on a fine mesh in VASP, 4 runs (12 to 24 atoms): 48 to 258 s each on 16 vCPUs (AMD EPYC, Intel Xeon).", "LDA relaxation in VASP, 3 runs (12 to 24 atoms): 103 to 311 s each on 16 vCPUs (AMD EPYC, Intel Xeon).", "LDA forces on displaced atoms in VASP, 4 runs (12 to 24 atoms): 50 to 407 s each on 16 vCPUs (AMD EPYC, Intel Xeon).", "LDA permittivity and Born charges by perturbation theory in VASP (12 atoms): 189 s on 16 vCPUs (AMD EPYC).", "LDA relaxation under constant forces in VASP (12 atoms): 40 s on 16 vCPUs (Intel Xeon).", "LDA levels on a fine mesh in VASP (12 atoms): 36 s on 16 vCPUs (Intel Xeon).", "HSE06 single point in VASP, 3 runs (12 to 24 atoms): 470 to 557 s each on 32 vCPUs (AMD EPYC, Intel Xeon).", "dielectric-dependent hybrid single point in VASP (12 atoms): 396 s on 32 vCPUs (AMD EPYC)."]}